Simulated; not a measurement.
{"formula": "K2PdTe3O12", "space_group": "R-3m", "property": "relaxed structure and formation energy", "method": {"name": "r²SCAN", "program": "our DFT code", "known_error": "On oxides and halides in our tests, it missed measured formation enthalpies by 0.07 eV per atom and volumes by 1% on average. Its competing phases and elements may have used any of our builds. Put on one zero, their energies agreed within 0.13 meV per atom in nine of ten, but about one magnetic run in fifty ended in another state."}, "notes": ["A learned potential took the relaxation's first steps, and DFT finished it. No distortion of lower symmetry was looked for, except any that an order of spins or orbitals brings, so the crystal may be unstable against one.", "The values with spin–orbit coupling rest on a further run, with no atom moved. All the others leave it out. In our tests on six compounds, our DFT code and VASP differed by 0.01 eV per atom on average in the coupling's effect on the formation energy.", "The hull is built from a list of measured and predicted phases of these elements, in the same method. Most of those were relaxed by a learned potential and then loosely by DFT, which in a few left the potential's cell as it was.", "In our tests the cohesive energies of 22 transition metals missed by 0.4 eV per atom on average, and a compound carries its elements' errors in proportion.", "A label such as O1 counts that element's sites, in the structure's order.", "The formation energy is relative to bcc K, fcc Pd (ferromagnetic in r²SCAN, unlike the real metal; the moments lower that metal by about 10 meV per Pd atom), trigonal Te and O₂ molecules.", "Our list of phases has no other structure of this formula, so none was compared.", "In our tests on compounds of Rh, Ir, Pd, Pt or Au with oxygen or a halogen, the gap in r²SCAN was typically 30 to 50% narrower than HSE06's, which may itself be too wide."], "structure": {"cell": {"a": 7.202, "c": 17.04}, "sites": [["K", "6c", 0, 0, 0.3709], ["Pd", "3a", 0, 0, 0], ["Te", "9d", 0.5, 0, 0.5], ["O", "18h", 0.1314, 0.8686, 0.1902], ["O", "18h", 0.1379, 0.8621, 0.942]], "relaxed_in": "r²SCAN", "before_relaxation": {"source": "a guess, made by putting other elements into another crystal's structure, and relaxing or resizing it with learned potentials", "space_group": "R-3m", "cell": {"a": 7.23, "c": 17.142}, "sites": [["K", "6c", 0, 0, 0.3704], ["Pd", "3a", 0, 0, 0], ["Te", "9d", 0.5, 0, 0.5], ["O", "18h", 0.1316, 0.8684, 0.1911], ["O", "18h", 0.137, 0.863, 0.9417]]}}, "values": {"formation_energy_eV_per_atom": -1.18, "energy_above_hull_meV_per_atom": 0, "cohesive_energy_eV_per_atom": 3.77, "band_gap_eV": 1.74, "gap_is_direct": false, "least_direct_gap_eV": 1.78, "density_g_per_cm3": 4.94, "volume_Å3_per_atom": 14.18, "magnetic_order": "none", "formation_energy_with_spin_orbit_eV_per_atom": -1.169, "band_gap_with_spin_orbit_eV": 1.7, "least_direct_gap_with_spin_orbit_eV": 1.79, "dimensions_of_bonding": 3, "is_polar": false, "nearest_neighbours_Å": {"Te–O": 1.89, "Pd–O": 1.98, "K–O": 2.93}, "neighbours": {"K": "6 O (3 at 2.93 and 3 at 3.10 Å) [KO₆ octahedron; 3 more O at 3.49 Å]", "Pd": "6 O at 1.98 Å [PdO₆ octahedron, angles 83 to 97°]", "Te": "6 O (2 at 1.89 and 4 at 1.94 Å) [TeO₆ octahedron, angles 85 to 95°]", "O1": "2 Te at 1.94 Å (136° apart) and 1 K at 3.10 Å", "O2": "1 Te at 1.89 Å, 1 Pd at 1.98 Å (Te–O–Pd 131°) and 1 K at 2.93 Å"}, "lowest_mixture_of_other_formulas": [{"formula": "KTe2O6", "space_group": "C2/m", "share_of_atoms": 0.625, "formation_energy_eV_per_atom": -1.263, "structure_is_from": "the Materials Project"}, {"formula": "KPd4O8", "space_group": "C2/m", "share_of_atoms": 0.181, "formation_energy_eV_per_atom": -0.699, "structure_is_by_analogy": true}, {"formula": "K2Te2O7", "space_group": "Imma", "share_of_atoms": 0.153, "formation_energy_eV_per_atom": -1.363, "structure_is_by_analogy": true}, {"formula": "O2", "space_group": "C2/m", "share_of_atoms": 0.042, "formation_energy_eV_per_atom": -0.028, "structure_is_from": "the Materials Project"}], "energy_above_that_mixture_meV_per_atom": -54}, "notes_on_the_results": {"notes": ["Through its 6 O, Pd shares corners with 6 Te. Through its 6 O, Te shares corners with 2 Pd and 4 Te (Te–O–Te 136°). That count leaves out K.", "The relaxed crystal is itself among the listed phases, one built by analogy with a form of K₂TiTe₃O₁₂.", "No moments survive from a start with parallel spins.", "The band gap is indirect, from Γ to a point near k = (0.38, 0, 0.96). The least direct gap lies at the zone-boundary point k = (0.5, 0, 0.5). Here k is in the reciprocal axes of the conventional cell."]}, "run_times": {"relaxation_and_ground_state": ["The learned potential PET-MAD, first guess at the structure, which DFT may not use (18 atoms): 11 s on 4 vCPUs (Intel Xeon).", "Our DFT code, r²SCAN single point, 3 runs (18 atoms): from 7 s (3×3×3 k-mesh) to 16 s (175 k-points) on 4 vCPUs, summing to 36 s.", "Our DFT code, r²SCAN relaxation (18 atoms, 50 k-points, 5 steps): 13 s on 4 vCPUs (AMD EPYC).", "Our DFT code, r²SCAN single point with band energies, 2 runs (18 atoms, 50 k-points): 15 s (bands at 33 k-points) and 15 s (bands at 23 k-points) on 4 vCPUs.", "Our DFT code, r²SCAN+SOC single point with band energies (18 atoms, 3×3×3 k-mesh, bands at 10 k-points): 9 s on 16 vCPUs (AMD EPYC).", "Together these used 8.4 vCPU-minutes."]}}